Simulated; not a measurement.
{"material": "amorphous Zn₆₉Mg₁₇In₁₄ oxide", "family": "amorphous oxide semiconductors", "design": {"base": "Zn", "second": "In", "second_percent": 14, "third": "Mg", "third_percent": 17, "fourth": null, "fourth_percent": 0}, "nominal_atomic_percent": {"In": 6.76, "Mg": 8.21, "O": 51.69, "Zn": 33.33}, "method": "One cell of this glass, which learned potentials quenched from the melt and DFT then relaxed. One cell's values scatter about the glass's. Springs kept the hot anions from pairing. So fast a quench leaves more disorder than a real glass has, and the composition may really crystallise or unmix. VASP then calculated the cells in r²SCAN+rVV10 at one k-point, without spin. A cell counts as relaxed if no force is over 0.15 eV/Å. A learned potential proposes how the ions follow a strain or a field, and directions in which it slides are pinned. That can leave one cell's modulus a fifth too high. The moduli are Voigt's averages, an upper bound. Neighbours are counted within 1.32 times the cation's usual distance to its three nearest anions, and their means are over the cations. The mean bond length averages each kind of bond's median. The formation energy is from the elements' crystals and molecules, whose runs had their own cutoff and k-meshes, with no correction. The electrons' responses are plain r²SCAN's. ε∞ is from our DFT code, by perturbation theory on a 3×3×3 mesh, with the cells as VASP had relaxed them. The ions' part of κ is VASP's, with Born charges from a finite field at one k-point. The spectrum is VASP's, of independent electrons on a 3×3×3 mesh, with the empty bands raised by HSE06's shift. Tauc's line is fitted where α is 30,000 to 200,000 per cm, and no gap is given where it ends well below the cells' lowest transitions. The index is at 633 nm, from our DFT code's ε∞, with that spectrum's dispersion.", "check_against_measurements": {"summary": "Against measurements on dense films and bulk glasses of oxides and oxynitrides, this method's mean error, and its root-mean-square error in a change, were: density 1% low and 5% (45 cases); Young's modulus 18% low and 21% (29 cases); index 1% high and 3% (34 cases); dielectric constant κ 3% low and 37% (76 cases); Tauc gap 13% low and 23% (31 cases, and 1 with no value). Over amorphous materials of all sorts, they were 1% high and 2% for 50 bond lengths, and 1% high and 13% for 53 coordination numbers. No formation energy or thermal conductivity was compared. Those cases had ε∞ from VASP's finite field at one k-point, so the index and κ with our DFT code's ε∞ haven't been compared with measurements.", "properties": {"density": {"bar": "met", "least_change_taken_as_resolved": "12%"}, "Young's modulus": {"bar": "missed, with an error in a change of 21% (23% among films), against a bar of 11% and 64% for predicting no change", "least_change_taken_as_resolved": "26%"}, "refractive index": {"bar": "missed, with an error in a change of 4.1% among films, against a bar of 3.5% and 19% for predicting no change", "least_change_taken_as_resolved": "7%"}, "dielectric constant κ": {"bar": "missed, with an error in a change of 37% (45% among films), against a bar of 15% and 90% for predicting no change", "least_change_taken_as_resolved": "57%"}, "mean bond length": {"bar": "missed, with an error in a change of 2.7% among films, against a bar of 2% and 22% for predicting no change", "least_change_taken_as_resolved": "4%"}, "mean coordination number": {"bar": "missed, with an error in a change of 13% (15% among films), against a bar of 10% and 69% for predicting no change", "least_change_taken_as_resolved": "17%"}}}, "atoms_in_the_cell": {"In": 8, "Mg": 8, "O": 53, "Zn": 33}, "density_g_per_cm3": 5.346, "youngs_modulus_gpa": 89.132, "mean_coordination": 4.408, "mean_bond_length_angstrom": 2.013, "formation_energy_ev_per_atom": -1.76, "static_dielectric_constant": 13.08, "refractive_index": 2.078, "bulk_modulus_gpa": 97.09, "shear_modulus_gpa": 33.086, "electronic_dielectric_constant": 4.058, "hse06_gap_between_levels_at_gamma_ev": 2.49, "failures": [], "structure_from_the_learned_potential": {"cubic_cell_side_angstrom": 10.894, "positions_angstrom": {"In": [[9.607, 10.169, 6.423], [2.032, 0.759, 5.344], [10.685, 1.743, 8.098], [1.035, 7.84, 7.0], [4.777, 1.661, 6.472], [9.805, 7.029, 9.466], [6.003, 4.627, 6.811], [3.633, 8.981, 0.381]], "Mg": [[1.377, 5.142, 7.595], [6.948, 8.137, 10.644], [10.517, 2.719, 5.079], [9.13, 8.079, 4.311], [3.559, 3.715, 1.071], [5.444, 10.012, 9.009], [0.005, 4.278, 10.404], [7.901, 2.045, 6.693]], "O": [[9.584, 3.085, 6.855], [6.235, 2.574, 7.644], [3.748, 10.573, 9.824], [9.991, 1.955, 3.283], [10.545, 9.094, 8.36], [9.484, 9.789, 3.296], [1.106, 0.713, 9.39], [2.536, 2.048, 1.651], [9.772, 8.428, 0.146], [10.119, 4.598, 4.31], [5.25, 9.124, 4.529], [7.115, 8.635, 1.659], [0.942, 3.566, 8.755], [10.743, 8.633, 5.486], [7.942, 7.946, 8.931], [1.572, 2.742, 4.653], [7.06, 3.611, 5.138], [8.028, 8.821, 5.919], [7.346, 0.893, 2.039], [3.499, 8.083, 2.209], [9.181, 4.849, 9.619], [4.991, 8.056, 9.827], [8.871, 0.6, 8.059], [6.844, 6.213, 0.313], [1.691, 5.856, 5.782], [2.875, 1.449, 7.318], [4.95, 3.112, 2.394], [4.376, 3.796, 5.723], [10.647, 6.237, 7.719], [7.834, 4.33, 1.995], [0.007, 3.357, 1.203], [1.979, 10.332, 3.751], [5.262, 5.889, 3.351], [2.532, 9.36, 6.873], [0.411, 6.102, 10.797], [0.109, 0.862, 6.155], [5.386, 7.256, 6.608], [9.671, 0.211, 0.312], [7.982, 0.618, 5.376], [7.022, 2.722, 10.667], [2.451, 6.637, 8.374], [4.355, 10.726, 1.709], [7.813, 5.67, 6.776], [6.985, 10.242, 10.154], [7.766, 6.739, 3.978], [3.886, 2.726, 10.225], [3.491, 5.603, 0.466], [4.1, 0.878, 4.698], [5.422, 10.506, 7.115], [0.019, 7.407, 3.064], [2.265, 4.904, 3.067], [5.221, 5.05, 8.734], [1.632, 8.597, 10.853]], "Zn": [[0.502, 9.227, 3.676], [6.734, 2.717, 1.816], [0.352, 7.558, 1.216], [7.828, 0.957, 10.846], [5.599, 3.121, 9.422], [1.335, 3.153, 2.722], [5.536, 4.053, 3.991], [3.385, 1.015, 0.258], [5.13, 5.978, 10.48], [0.229, 9.893, 10.156], [2.449, 10.595, 8.337], [2.489, 2.446, 8.966], [8.596, 0.64, 3.558], [8.609, 9.823, 9.06], [6.195, 10.241, 1.844], [5.921, 7.3, 4.527], [8.908, 9.467, 1.502], [4.328, 6.839, 8.163], [8.322, 5.092, 4.868], [3.546, 6.225, 2.45], [2.7, 4.356, 4.98], [3.709, 9.58, 3.409], [0.692, 5.914, 4.078], [7.0, 6.289, 2.245], [7.354, 7.512, 7.156], [9.544, 3.848, 2.606], [7.825, 4.547, 10.888], [3.943, 1.498, 2.921], [10.429, 1.491, 1.423], [6.633, 10.15, 5.52], [2.168, 6.612, 10.279], [4.319, 9.018, 6.292], [9.278, 4.793, 7.663]]}}, "structure_relaxed_by_dft": {"cubic_cell_side_angstrom": 10.856, "positions_angstrom": {"In": [[9.576, 10.123, 6.411], [2.03, 0.727, 5.349], [10.632, 1.734, 8.086], [1.043, 7.815, 6.952], [4.769, 1.659, 6.449], [9.757, 7.002, 9.404], [5.978, 4.613, 6.795], [3.619, 8.96, 0.386]], "Mg": [[1.376, 5.131, 7.552], [6.921, 8.102, 10.613], [10.491, 2.691, 5.074], [9.105, 8.047, 4.284], [3.477, 3.712, 1.099], [5.435, 9.98, 8.981], [0.008, 4.265, 10.35], [7.865, 2.042, 6.676]], "O": [[9.55, 3.062, 6.824], [6.211, 2.569, 7.633], [3.74, 10.537, 9.784], [10.004, 1.938, 3.263], [10.523, 9.075, 8.311], [9.456, 9.755, 3.28], [1.114, 0.73, 9.364], [2.474, 2.018, 1.654], [9.706, 8.387, 0.126], [10.099, 4.56, 4.301], [5.25, 9.098, 4.497], [7.084, 8.568, 1.68], [0.936, 3.564, 8.706], [10.711, 8.602, 5.45], [7.902, 7.928, 8.894], [1.581, 2.72, 4.673], [7.04, 3.57, 5.127], [8.008, 8.786, 5.89], [7.32, 0.888, 2.04], [3.466, 8.064, 2.211], [9.148, 4.831, 9.567], [4.969, 8.029, 9.79], [8.827, 0.601, 8.057], [6.831, 6.19, 0.301], [1.711, 5.861, 5.743], [2.874, 1.449, 7.294], [4.898, 3.103, 2.378], [4.369, 3.778, 5.71], [10.606, 6.222, 7.662], [7.789, 4.309, 2.002], [10.85, 3.353, 1.18], [1.969, 10.324, 3.709], [5.247, 5.867, 3.336], [2.51, 9.372, 6.793], [0.407, 6.088, 10.73], [0.108, 0.85, 6.152], [5.356, 7.229, 6.574], [9.655, 0.199, 0.303], [7.976, 0.621, 5.365], [7.005, 2.707, 10.627], [2.43, 6.648, 8.328], [4.344, 10.689, 1.695], [7.774, 5.651, 6.747], [6.95, 10.193, 10.161], [7.749, 6.706, 3.968], [3.855, 2.729, 10.221], [3.465, 5.591, 0.467], [4.1, 0.856, 4.687], [5.414, 10.473, 7.094], [10.854, 7.376, 3.048], [2.256, 4.865, 3.036], [5.179, 5.033, 8.702], [1.619, 8.581, 10.832]], "Zn": [[0.513, 9.196, 3.647], [6.678, 2.702, 1.798], [0.319, 7.513, 1.206], [7.814, 0.955, 10.813], [5.561, 3.101, 9.405], [1.289, 3.118, 2.749], [5.53, 4.031, 3.97], [3.386, 1.013, 0.272], [5.111, 5.94, 10.454], [0.243, 9.864, 10.12], [2.452, 10.561, 8.305], [2.469, 2.425, 8.955], [8.58, 0.648, 3.544], [8.582, 9.792, 9.058], [6.179, 10.19, 1.857], [5.907, 7.272, 4.512], [8.873, 9.433, 1.494], [4.311, 6.829, 8.145], [8.298, 5.055, 4.846], [3.533, 6.21, 2.448], [2.709, 4.34, 4.951], [3.701, 9.563, 3.403], [0.693, 5.891, 4.052], [6.982, 6.287, 2.232], [7.318, 7.491, 7.126], [9.5, 3.819, 2.593], [7.816, 4.526, 0.001], [3.9, 1.494, 2.925], [10.451, 1.471, 1.4], [6.622, 10.123, 5.484], [2.165, 6.614, 10.239], [4.308, 8.996, 6.258], [9.252, 4.772, 7.61]]}}, "run_times": ["r²SCAN response to a field in our DFT code, 4 runs (97 to 102 atoms): 24 to 31 s each on one H100."]}